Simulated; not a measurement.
{"formula": "SbBO3", "space_group": "C2/c", "property": "Bader charges", "method": {"name": "r²SCAN+rVV10, with Bader's analysis of the density", "program": "our DFT code", "known_error": "In our tests on over 100 crystals, our DFT code's and VASP's mean charges of an element differed by 0.01 e in the median, and by about 0.3 e at most, in perchlorates, where our DFT code's match a calculation with all the electrons."}, "notes": ["A Bader charge is not an oxidation state: in a salt it's usually smaller, and in an alloy it also counts how the atoms share the space.", "Our own script averages the atoms' charges, and gives any maximum of the density on a bond between two like atoms of a non-metal or metalloid to those atoms.", "The values leave out spin–orbit coupling.", "The remaining notes are on the crystal's structure and ground state.", "The gap in r²SCAN+rVV10 is typically 20 to 30% too narrow, by our tests."], "caution": "The crystal's structure or ground state is in some doubt; see the notes after the results.", "structure": {"cell": {"a": 6.974, "b": 6.915, "c": 11.436, "beta": 98.56}, "sites": [["Sb", "8f", 0.1694, 0.1657, 0.1393], ["B", "8f", 0.1045, 0.2531, 0.6249], ["O", "8f", 0.0917, 0.2433, 0.9213], ["O", "8f", 0.1767, 0.3977, 0.6993], ["O", "8f", 0.2806, 0.3959, 0.4039]], "relaxed_in": "r²SCAN+rVV10", "starting_structure": "a calculated one from the Materials Project"}, "values": {"mean_charges_e": {"Sb": 2.03, "B": 2.42, "O": -1.48}, "mean_basin_volumes_Å3": {"Sb": 19.8, "B": 1.6, "O": 15.6}}, "ground_state": {"method": "r²SCAN+rVV10", "program": "our DFT code", "energy_above_hull_meV_per_atom": 89, "magnetic_order": "none"}, "notes_on_the_results": {"notes": ["The remaining notes are on the crystal's structure and ground state.", "The crystal's relaxation moved far from the starting structure.", "The crystal's strongest bonds, judged by their lengths, formed layers before its relaxation, and now form a three-dimensional network.", "Another structure of this formula, one built by analogy with a form of BiBO₃, in space group P2_1/c, lies 55 meV per atom below the crystal."]}, "run_times": {"this_property": ["Our DFT code, r²SCAN+rVV10 single point with Bader charges (20 atoms, 180 k-points): 17 s on 16 vCPUs (Intel Xeon)."]}}